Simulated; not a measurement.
{"material": "amorphous SiO₂/largely crystalline HfO₂ with an oxide layer of 50% Mg and 50% Sr", "family": "dipole layers between amorphous silica and largely crystalline hafnia", "design": {"dopant": "Mg", "codopant": "Sr", "share": 50}, "added_cations_1e14_per_cm2": {"Mg": 3.63, "Sr": 3.63}, "method": "Learned potentials made this structure. NEP89 quenched the two films, and PET-MAD relaxed them, and then, with every mass set to 25 u, melted the middle of the stack at 5000 K, held it at 3200 K for 4.5 ps, cooled it to 1400 K in 9 ps and then to 100 K, and relaxed it. r²SCAN at 500 eV (PAW, Γ point, dipole correction) then relaxed it for up to 12 steps, towards 0.12 eV/Å. Atoms tagged 0 stayed where the potentials put them, and those tagged 2 moved as one body. The undoped stacks' and crystalline oxides' values were calculated beforehand in the DFT code, with the same PAW files. A threshold shift is the vacuum step of a blank, which is the same stack with a layer of HfO₂, less this stack's.", "check_against_measurements": "This method missed its check: for six elements, differences between mean shifts were 0.32 V off, where 0.25 was allowed and predicting no change gives 0.44. That supports a large change's direction, and not its size. The other quantities are unchecked. Measured with Sr alone, in other stacks: the most negative of five caps of unknown dose (Kirsch et al., Applied Physics Letters, 2008), whose shifts were 0.25 to 0.6 V in size (Sivasubramani et al., VLSI Symposium 2007).", "limits": "There is no silicon channel, gate metal or fixed charge, and the layer was put at the interface by hand. The potentials have no explicit long-range electrostatics. PET-MAD's energies favour large dipoles more than r²SCAN's do, so it probably exaggerates differences between layers. The slab's free faces can set its gap. The melt's height is fixed by an assumed volume for each oxide, which the added thickness mostly repeats.", "note": "This is one small glass. Its step scatters from glass to glass by 0.6 to 1.2 V, depending on the layer, so only the mean of many is a prediction. A state's shares are as the DFT code divides it among the atoms, and another division would give other shares.", "zero_of_the_shifts": "The blank only adds HfO₂ to HfO₂, which should shift nothing, yet its vacuum step lies 0.26 ± 0.05 V from that of the stack with no layer, for an unknown cause. So the zero of these shifts is unsure by about that much, and those from the blank were mostly more negative than the measured ones.", "threshold_shift_of_all_cells_V": {"mean": -0.717, "standard_error": 0.08, "cells": 128, "mean_from_the_stack_with_no_layer": -0.452}, "r2SCAN": {"vacuum_step_hafnia_less_silica_eV": 0.787, "slab_gap_eV": 3.94, "highest_filled_state_shares": {"Si": 0.0, "O": 0.95, "Hf": 0.04, "Mg": 0.0, "Sr": 0.0}, "lowest_empty_state_shares": {"Si": 0.13, "O": 0.61, "Hf": 0.06, "Mg": 0.07, "Sr": 0.12}, "threshold_shift_V": -1.184, "largest_force_left_eV_per_angstrom": 0.138, "dopants": {"Mg": {"effective_coordination_number": 4.03, "oxygen_bond_angstrom": 2.006, "share_of_its_oxygens_on_Si": 0.65, "share_of_its_oxygens_on_Hf": 0.59}, "Sr": {"effective_coordination_number": 5.48, "oxygen_bond_angstrom": 2.57, "share_of_its_oxygens_on_Si": 0.71, "share_of_its_oxygens_on_Hf": 0.43}}, "Si_O_Si_bridges": 40, "oxygens_on_one_Si": 16, "O_O_bonds": 0}, "structure_from_the_learned_potentials": {"cell_angstrom": [10.5, 10.5, 29.0], "elements": "Si O O Si Si Si Si O O Si Si O Si O O O O O O Si O O Si O O O O Si O Si O Si O O O O O O Si O O O Si O Si O Si Si O Si O Si Si O O Si O O O O O O O Si O Si O O O O O O O O O O Hf O O O O O O Hf Hf O Hf Hf Hf Hf O Hf O O Hf Hf Hf O O O O O O Hf Hf O O O O O O O Hf O O Hf O O O O O Hf O Hf O O O O O O O Hf O Hf O Hf Hf O O O Hf O Hf Hf Mg Mg Sr Sr Sr Mg O O Mg O O O O O O Sr", "tags": "1110011111001010100011011001101010001010101110000111001010011011011101011112112112111111121112112111212211211121221112212111221212211211211122111111111111111111", "positions_angstrom": [[1.246, 1.357, 12.427], [4.794, 3.495, 13.185], [2.21, 0.388, 11.453], [3.596, 3.694, 6.454], [5.059, 10.08, 8.274], [9.448, 3.201, 11.726], [2.49, 4.779, 15.922], [10.005, 9.306, 11.932], [10.342, 1.834, 11.701], [2.274, 7.298, 11.246], [6.963, 6.134, 8.042], [6.933, 4.547, 8.332], [10.394, 9.029, 10.387], [4.485, 0.013, 5.064], [4.006, 4.37, 16.237], [4.47, 0.942, 7.578], [2.1, 2.64, 12.888], [0.477, 1.61, 7.721], [4.698, 9.013, 7.126], [1.615, 8.083, 6.913], [1.849, 5.565, 17.179], [10.27, 5.793, 9.164], [4.222, 6.594, 6.407], [4.266, 4.504, 10.639], [8.686, 2.005, 19.434], [10.227, 4.294, 7.063], [6.672, 10.283, 8.441], [3.675, 0.742, 10.81], [4.711, 0.947, 12.112], [5.058, 1.201, 6.061], [7.166, 6.725, 14.68], [3.952, 9.093, 5.663], [10.214, 10.424, 9.574], [4.401, 7.62, 5.126], [2.312, 8.982, 5.704], [0.42, 6.954, 6.841], [0.065, 4.337, 11.342], [8.428, 6.353, 7.339], [4.358, 3.362, 9.536], [5.656, 6.439, 7.15], [3.795, 7.619, 11.46], [4.059, 3.789, 8.002], [4.918, 1.909, 13.498], [3.427, 2.115, 10.01], [7.317, 3.256, 9.241], [4.502, 2.638, 5.61], [7.608, 0.792, 7.542], [0.862, 3.185, 7.538], [8.03, 2.126, 8.413], [7.998, 7.411, 10.66], [1.338, 8.293, 10.334], [0.804, 4.9, 10.014], [9.959, 5.845, 7.58], [2.048, 3.235, 6.438], [9.213, 8.07, 9.816], [10.395, 0.1, 7.975], [6.911, 6.911, 9.503], [1.39, 3.783, 8.965], [3.802, 5.15, 5.806], [4.347, 10.118, 9.782], [6.319, 1.744, 14.344], [8.996, 0.065, 7.113], [8.013, 0.483, 12.714], [2.146, 7.28, 14.241], [0.916, 9.347, 7.714], [8.521, 9.519, 12.596], [5.882, 2.752, 9.766], [7.423, 8.638, 11.659], [6.688, 1.162, 6.226], [2.006, 5.76, 10.667], [2.917, 7.122, 7.322], [8.316, 6.236, 11.68], [3.887, 10.46, 19.926], [9.739, 5.826, 16.57], [9.728, 9.862, 19.061], [6.637, 0.282, 23.936], [7.453, 8.309, 15.763], [3.959, 1.22, 14.638], [8.567, 6.059, 22.296], [9.058, 4.989, 18.992], [0.195, 2.103, 18.035], [9.831, 4.018, 21.555], [3.482, 8.092, 14.558], [5.441, 0.945, 16.205], [9.344, 7.141, 18.01], [9.336, 8.715, 16.653], [2.591, 0.218, 18.189], [5.698, 6.63, 18.968], [0.082, 2.319, 20.285], [5.165, 5.859, 22.806], [8.907, 7.528, 20.118], [5.414, 2.446, 21.158], [6.207, 4.858, 18.158], [3.478, 9.45, 22.764], [5.834, 10.252, 19.223], [10.224, 5.899, 20.885], [7.504, 7.637, 21.59], [3.803, 5.169, 19.169], [4.415, 7.147, 17.586], [3.6, 1.796, 17.186], [6.55, 4.86, 23.78], [8.72, 3.459, 13.146], [0.27, 7.56, 22.06], [5.397, 9.901, 22.746], [2.557, 6.949, 18.65], [6.319, 8.451, 19.859], [7.311, 2.725, 21.846], [6.103, 6.125, 20.971], [4.598, 10.083, 17.531], [1.411, 0.203, 16.409], [1.889, 2.522, 21.681], [0.571, 6.898, 19.103], [2.642, 0.594, 21.508], [5.963, 7.929, 22.916], [3.733, 2.609, 19.786], [9.165, 0.744, 17.773], [6.098, 2.693, 16.863], [6.283, 0.314, 21.129], [4.523, 4.146, 21.783], [5.884, 9.453, 15.353], [3.411, 6.59, 23.308], [2.712, 4.094, 20.742], [3.349, 7.62, 20.364], [0.086, 9.776, 15.244], [8.446, 9.316, 22.207], [9.79, 0.85, 21.651], [8.73, 3.298, 16.856], [8.802, 2.446, 23.885], [9.175, 0.704, 15.679], [1.738, 5.685, 21.273], [4.358, 1.336, 22.332], [7.699, 3.492, 18.486], [1.436, 3.519, 15.858], [8.079, 0.974, 22.767], [0.87, 7.881, 15.014], [10.069, 9.358, 20.994], [8.204, 4.101, 22.981], [6.064, 2.344, 19.258], [1.464, 0.793, 19.789], [2.384, 8.751, 17.806], [2.361, 7.718, 22.064], [1.356, 9.649, 21.812], [4.532, 3.423, 18.106], [0.116, 4.13, 17.502], [8.301, 1.708, 14.163], [3.128, 4.111, 12.207], [6.334, 4.667, 15.562], [5.126, 8.932, 12.905], [9.573, 6.229, 13.891], [2.114, 1.727, 15.252], [1.54, 7.208, 12.719], [7.268, 7.302, 17.586], [4.033, 8.582, 16.376], [8.777, 8.832, 14.081], [1.05, 3.989, 19.414], [0.904, 0.546, 13.807], [7.099, 0.274, 17.659], [8.254, 3.449, 10.564], [2.38, 5.647, 14.519], [6.392, 4.794, 11.801]]}, "structure_after_r2SCAN": {"cell_angstrom": [10.5, 10.5, 29.0], "elements": "Si O O Si Si Si Si O O Si Si O Si O O O O O O Si O O Si O O O O Si O Si O Si O O O O O O Si O O O Si O Si O Si Si O Si O Si Si O O Si O O O O O O O Si O Si O O O O O O O O O O Hf O O O O O O Hf Hf O Hf Hf Hf Hf O Hf O O Hf Hf Hf O O O O O O Hf Hf O O O O O O O Hf O O Hf O O O O O Hf O Hf O O O O O O O Hf O Hf O Hf Hf O O O Hf O Hf Hf Mg Mg Sr Sr Sr Mg O O Mg O O O O O O Sr", "tags": "1110011111001010100011011001101010001010101110000111001010011011011101011112112112111111121112112111212211211121221112212111221212211211211122111111111111111111", "positions_angstrom": [[1.14, 1.372, 12.292], [4.649, 3.498, 13.197], [2.066, 0.355, 11.315], [3.596, 3.694, 6.454], [5.059, 10.08, 8.274], [9.328, 3.189, 11.688], [1.973, 4.601, 15.709], [9.842, 9.288, 11.881], [10.218, 1.836, 11.591], [2.14, 7.252, 11.164], [6.963, 6.134, 8.042], [6.933, 4.547, 8.332], [10.302, 9.01, 10.349], [4.485, 0.013, 5.064], [3.478, 4.157, 16.056], [4.47, 0.942, 7.578], [2.022, 2.657, 12.62], [0.477, 1.61, 7.721], [4.698, 9.013, 7.126], [1.615, 8.083, 6.913], [1.314, 5.386, 16.95], [10.258, 5.8, 9.161], [4.222, 6.594, 6.407], [4.302, 4.454, 10.629], [8.12, 1.507, 19.143], [10.227, 4.294, 7.063], [6.672, 10.283, 8.441], [3.534, 0.741, 10.698], [4.545, 0.97, 11.99], [5.058, 1.201, 6.061], [6.757, 6.569, 14.312], [3.952, 9.093, 5.663], [10.181, 10.422, 9.561], [4.401, 7.62, 5.126], [2.312, 8.982, 5.704], [0.42, 6.954, 6.841], [-0.067, 4.34, 11.308], [8.428, 6.353, 7.339], [4.335, 3.322, 9.516], [5.656, 6.439, 7.15], [3.657, 7.561, 11.384], [4.059, 3.789, 8.002], [4.662, 1.888, 13.398], [3.327, 2.103, 9.885], [7.249, 3.234, 9.225], [4.502, 2.638, 5.61], [7.608, 0.792, 7.542], [0.862, 3.185, 7.538], [8.03, 2.126, 8.413], [7.883, 7.48, 10.577], [1.226, 8.238, 10.231], [0.741, 4.858, 10.012], [9.959, 5.845, 7.58], [2.048, 3.235, 6.438], [9.119, 8.091, 9.727], [10.395, 0.1, 7.975], [6.818, 6.954, 9.44], [1.39, 3.783, 8.965], [3.802, 5.15, 5.806], [4.273, 10.095, 9.738], [6.036, 1.522, 14.208], [8.996, 0.065, 7.113], [7.954, 0.591, 12.584], [1.801, 7.207, 14.106], [0.916, 9.347, 7.714], [8.304, 9.582, 12.429], [5.823, 2.642, 9.656], [7.235, 8.751, 11.447], [6.688, 1.162, 6.226], [1.971, 5.673, 10.666], [2.917, 7.122, 7.322], [8.206, 6.332, 11.62], [3.392, 10.237, 19.712], [9.238, 5.854, 16.454], [9.281, 9.333, 18.803], [6.09, 0.054, 23.709], [7.083, 8.128, 15.459], [3.631, 1.158, 14.451], [8.02, 5.831, 22.069], [8.584, 4.382, 18.817], [-0.485, 1.99, 17.774], [9.284, 3.79, 21.328], [3.16, 7.97, 14.416], [5.065, 0.747, 15.984], [8.934, 7.287, 17.846], [8.891, 8.745, 16.386], [2.141, -0.03, 18.018], [5.301, 6.427, 18.741], [-0.511, 2.151, 20.003], [4.618, 5.631, 22.579], [8.314, 7.16, 19.852], [4.861, 2.207, 20.924], [5.755, 4.555, 18.118], [2.931, 9.222, 22.537], [5.387, 10.117, 18.98], [9.678, 5.653, 20.67], [6.957, 7.409, 21.363], [3.254, 4.924, 18.935], [3.974, 6.85, 17.377], [3.059, 1.578, 16.975], [6.002, 4.632, 23.553], [8.589, 3.496, 13.094], [-0.278, 7.332, 21.833], [4.85, 9.673, 22.519], [2.073, 6.678, 18.451], [5.872, 8.277, 19.584], [6.764, 2.497, 21.619], [5.538, 5.942, 20.737], [4.17, 9.904, 17.303], [0.885, 0.024, 16.312], [1.342, 2.294, 21.454], [0.053, 6.611, 18.894], [2.094, 0.366, 21.282], [5.416, 7.701, 22.689], [3.212, 2.375, 19.573], [8.789, 0.346, 17.503], [5.586, 2.538, 16.636], [5.736, 0.086, 20.902], [3.976, 3.918, 21.556], [5.528, 9.268, 15.141], [2.864, 6.362, 23.081], [2.16, 3.859, 20.53], [2.818, 7.4, 20.154], [-0.271, 9.754, 14.907], [7.899, 9.088, 21.98], [9.243, 0.622, 21.424], [8.139, 3.302, 16.413], [8.255, 2.218, 23.658], [8.856, 0.629, 15.453], [1.191, 5.457, 21.046], [3.811, 1.108, 22.105], [7.193, 3.055, 18.132], [0.912, 3.373, 15.565], [7.532, 0.747, 22.54], [0.502, 7.826, 14.828], [9.54, 9.14, 20.825], [7.656, 3.874, 22.754], [5.506, 1.933, 18.997], [0.89, 0.573, 19.515], [1.966, 8.499, 17.596], [1.814, 7.49, 21.837], [0.809, 9.421, 21.585], [3.994, 3.205, 17.901], [-0.484, 4.05, 17.296], [8.01, 1.804, 14.139], [3.044, 4.175, 12.12], [5.877, 4.7, 15.558], [4.869, 8.962, 12.764], [9.343, 6.023, 13.834], [1.794, 1.598, 15.27], [1.299, 7.201, 12.562], [6.836, 7.117, 17.278], [3.622, 8.352, 16.257], [8.404, 8.783, 13.872], [0.594, 3.73, 19.158], [0.78, 0.567, 13.675], [6.704, 0.06, 17.351], [8.125, 3.464, 10.568], [1.948, 5.562, 14.356], [6.344, 4.873, 11.941]]}, "run_times": ["melt and quench of 2 cells with the learned potential PET-MAD, 64 runs (160 atoms): 1,977 to 6,755 s each on 4 vCPUs (AMD EPYC, Intel Xeon).", "r²SCAN relaxation, 128 runs (160 atoms): 87 to 1,146 s each on 16 vCPUs (AMD EPYC, Intel Xeon).", "HSE06 single point, 4 runs (160 atoms): 406 to 487 s each on 16 vCPUs (AMD EPYC)."]}